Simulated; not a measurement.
{"formula": "VO2", "space_group": "P1", "property": "magnetic ground state among collinear orders", "method": {"name": "r²SCAN+U (U = 1 eV on V)", "program": "dft", "known_error": "On oxides and halides with a U in our tests, it told rightly whether a magnet has a net moment or is an antiferromagnet in 158 of 184, missed measured ordered moments by 0.3 μB on average, and gave an order to 10 of 11 that really have none. Its competing phases and elements may have used one too. Put on one zero, their energies agreed within 0.13 meV per atom in nine of ten, but about one magnetic run in fifty ended in another state."}, "notes": ["The moments are spins alone, and a site's is that within a sphere whose radius is about 0.4 of its atom's shortest bond.", "A label such as V6 counts that element's sites, in the structure's order.", "A U can give moments to a compound with one d electron that really has none, as it does the metal SrVO₃, and VO₂, whose ions really pair.", "With a U, an order of the d orbitals can distort a crystal far more than it really does."], "caution": "Some of these results are doubtful; see the notes after them.", "values": {"magnetic_order": "ferromagnetic", "kind_of_order_is_decided_in_this_method": true, "net_moment_μB_per_formula_unit": 1.0, "magnetisation_T": 0.38, "site_moments_μB": {"V6": 0.93, "V5": 0.82, "V3": 0.7, "V4": 0.8, "V1": 0.82, "V7": 0.81, "V2": 0.85, "O14": -0.06, "O5": -0.07, "O4": -0.09, "O6": -0.08, "O10": -0.06, "O9": -0.05, "O13": -0.09, "O8": -0.04, "O11": -0.03, "O12": -0.04, "O2": -0.08, "O1": -0.08, "O3": -0.08}, "list_of_orders": [{"order": "parallel spins", "energy_meV_per_magnetic_atom": 0}, {"order": "spins opposed in none of the V3–V6 pairs at 2.70 Å, none of the V4–V6 pairs at 2.86 Å, all of the V5–V6 pairs at 2.88 Å, all of the V3–V5 pairs at 2.95 Å, none of the V4–V7 pairs at 3.36 Å, all of the V2–V5 pairs at 3.40 Å and none of the V1–V3 pairs at 3.45 Å", "energy_meV_per_magnetic_atom": 10.0}, {"order": "spins opposed in none of the V3–V6 pairs at 2.70 Å, none of the V4–V6 pairs at 2.86 Å, all of the V5–V6 pairs at 2.88 Å, none of the V3–V5 pairs at 2.95 Å, none of the V4–V7 pairs at 3.36 Å, none of the V2–V5 pairs at 3.40 Å and all of the V1–V3 pairs at 3.45 Å", "energy_meV_per_magnetic_atom": 10.3}, {"order": "spins opposed in all of the V3–V6 pairs at 2.70 Å, all of the V4–V6 pairs at 2.86 Å, all of the V5–V6 pairs at 2.88 Å, none of the V3–V5 pairs at 2.95 Å, none of the V4–V7 pairs at 3.36 Å, none of the V2–V5 pairs at 3.40 Å and none of the V1–V3 pairs at 3.45 Å", "energy_meV_per_magnetic_atom": 22}]}, "structure": {"cell": {"a": 4.527, "b": 7.328, "c": 7.349, "alpha": 60.96, "beta": 89.51, "gamma": 89.96}, "sites": [["V", "1a", 0, 0, 0], ["V", "1a", 0.0004, 0.6836, 0.8184], ["V", "1a", 0.4875, 0.601, 0.2102], ["V", "1a", 0.4916, 0.391, 0.688], ["V", "1a", 0.5051, 0.8527, 0.4249], ["V", "1a", 0.5069, 0.2873, 0.1165], ["V", "1a", 0.9883, 0.1641, 0.5202], ["O", "1a", 0.2331, 0.8999, 0.5714], ["O", "1a", 0.2362, 0.1947, 0.732], ["O", "1a", 0.2385, 0.7512, 0.0238], ["O", "1a", 0.2531, 0.0412, 0.1554], ["O", "1a", 0.2626, 0.4765, 0.8712], ["O", "1a", 0.2699, 0.3287, 0.296], ["O", "1a", 0.3213, 0.6066, 0.444], ["O", "1a", 0.7294, 0.2265, 0.9277], ["O", "1a", 0.7292, 0.813, 0.2033], ["O", "1a", 0.7349, 0.6551, 0.6425], ["O", "1a", 0.7393, 0.0944, 0.3472], ["O", "1a", 0.749, 0.5218, 0.0557], ["O", "1a", 0.7506, 0.363, 0.4919], ["O", "1a", 0.8374, 0.9432, 0.7805]], "relaxed_in": "r²SCAN+U (U = 1 eV on V)", "starting_structure": "a calculated one from the Open Quantum Materials Database"}, "ground_state": {"method": "r²SCAN+U", "program": "dft", "energy_above_hull_meV_per_atom": 33}, "notes_on_the_results": {"notes": ["By their coarse meshes of k-points, the list's energies can be several meV off.", "The crystal's relaxation began in space group P3 with 21 atoms in the primitive cell, and didn't keep that symmetry.", "The crystal lies 33 meV per atom above another structure of this formula, one from our own calculations in space group P2_1/c.", "Another structure of this formula, a measured one (COD 3000344) in space group P2_1/c, lies 24 meV per atom below the crystal.", "This is the lowest state found from 48 collinear starts. The list's distances and energies, per V, are from rougher runs with fewer k-points, on the structure relaxed from parallel spins. With the two compared states relaxed and with the full k-points, the best other state lies 8.0 meV per V higher. The list leaves out further states, from +10.8 up.", "The electrons with a U may settle in several states, and this is the lowest that a search found in this cell. The orbitals with a U have less symmetry than the starting structure, and the atoms were free to follow. A run that starts from free atoms' orbitals, with high parallel spins, ends instead in a metal. That lies 4 meV per atom above the lowest state that a search of the orbitals finds, with both on a starting guess that a learned potential had relaxed and DFT hadn't."]}}